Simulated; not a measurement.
{"formula": "Rb2WOCl5", "space_group": "I4mm", "property": "refractive index and optical absorption", "method": {"name": "r²SCAN+U+rVV10 by independent particles, moved to HSE06's gap, without excitons, local fields, phonons or spin–orbit coupling", "program": "dft", "known_error": "We have no test on magnets, and in our tests on 54 other crystals with direct gaps over 1.2 eV, it missed the refractive index measured below the gap by 3% on average."}, "notes": ["In a magnet one shift for all transitions is crude, and those within an ion's own shell, which colour many such crystals, are missing. If p, d or f levels of W form a band edge, spin–orbit coupling mixes them, which can brighten a weak or forbidden transition, though not one that parity forbids, and can shrink the spread between polarisations.", "Spin–orbit coupling, which is left out, may change the gap and this spectrum.", "The onsets share the error of HSE06's gap. In our one test on a magnet of a 4d or 5d metal HSE06's gap was about 2 eV wider than the measured one, and in 44 magnetic insulators of 3d metals it missed by 0.7 eV on average.", "The remaining notes are on the crystal's structure and ground state.", "The magnetic orders were compared without spin–orbit coupling, which is strong on W, and can change which is lowest.", "r²SCAN+U+rVV10 can choose the wrong magnetic order, or give one to a crystal that really has none.", "A U can give moments to a compound with one d electron that really has none, as it does the metal SrVO₃, and VO₂, whose ions really pair."], "caution": "Some of these results are doubtful; see the notes after them.", "structure": {"cell": {"a": 6.98, "c": 9.671}, "sites": [["Rb", "4b", 0, 0.5, 0], ["W", "2a", 0, 0, 0.2283], ["O", "2a", 0, 0, 0.0518], ["Cl", "2a", 0, 0, 0.4902], ["Cl", "8c", 0.2426, 0.2426, 0.2513]], "relaxed_in": "r²SCAN+U+rVV10 (U = 3 eV on W)", "starting_structure": "a calculated one from the Alexandria database"}, "values": {"refractive_index_at_long_wavelengths": 1.86, "electronic_permittivity": 3.47, "refractive_index_at_589_nm": 1.93, "refractive_index_at_589_nm_by_polarisation": {"across c": 1.92, "along c": 1.95}, "birefringence_at_long_wavelengths": 0.03, "birefringence_at_589_nm": 0.031, "abbe_number": 17, "onset_of_direct_absorption_at_1_per_μm_eV": 3.12, "onset_above_band_gap_eV": 0.4, "onset_of_direct_absorption_at_10_per_μm_eV": 3.18, "direct_absorption_at_589_nm_per_μm": 0, "efficiency_of_an_ideal_solar_cell_0.5_μm_thick_by_direct_absorption_percent": 2.5}, "ground_state": {"method": "r²SCAN+U+rVV10", "program": "dft", "energy_above_hull_meV_per_atom": 0, "magnetic_order": "antiferromagnetic"}, "notes_on_the_results": {"notes": ["Every transition is moved down by 0.22 eV, which makes the least direct gap 2.77 eV, as in HSE06. The band gap in HSE06 is 2.72 eV, and without phonons nothing is absorbed between the two.", "The transition across r²SCAN+U+rVV10's least direct gap is forbidden or nearly so: its Kane energy 2|p|²/m is under 0.01 eV. The first transition at that point whose mean Kane energy is 1 eV or more lies 1.99 eV higher.", "Direct absorption that is under 1 per μm, but can still matter in a thick piece, begins at the least direct gap of 2.77 eV.", "Some polarisation reaches 1 per μm at 3.11 eV, and each has done so by 3.35 eV. But they don't all reach it at once until 3.58 eV. By axis, it is first reached at 3.12 eV across c and 3.35 eV along c.", "Up to 10 eV, the mean ε₂, smoothed by 0.1 eV, has 6 peaks, of which the lowest in energy and the most prominent are 0.39 at 3.2 eV, 2.6 at 4.8 eV, 4.1 at 7.5 eV and 3.7 at 9.3 eV.", "Sunlight (AM1.5G) offers 3.8 mA/cm² above the band gap of 2.72 eV, of which a film 500 nm thick on a mirror, with no reflection at its front, absorbs 1.1 by direct transitions. With only the radiative loss of a perfect absorber with that gap, a film's efficiency would be 2.5%.", "The order of its spins splits polarisations that the given structure makes alike, so the spread of the onsets is unsure, and the birefringence may owe something to that order.", "The remaining notes are on the crystal's structure and ground state.", "The gap in r²SCAN+U+rVV10 may be too narrow, but a U on Mo or W can also open a gap in a crystal that is really a metal."]}, "run_times": {"this_property": ["HSE06 single point with band energies (18 atoms, 3×3×3 k-mesh, bands at 6 k-points, spin-polarised): 1.7 min on 16 vCPUs (Intel Xeon).", "HSE06 single point with band energies (18 atoms, 3×3×3 k-mesh, bands at 6 k-points, spin-polarised): 82 s on 32 vCPUs (Intel Xeon).", "PBEsol+U single point, 2 runs (18 atoms, 8 k-points, spin-polarised): 12 to 17 s each on 4 vCPUs (Intel Xeon).", "PBEsol+U search for the lowest filling of the orbitals (18 atoms, 8 k-points, spin-polarised, light settings): 32 s on 4 vCPUs (Intel Xeon).", "r²SCAN+U+rVV10 single point with independent-particle optics (18 atoms, 96 k-points, 24-point k-mesh for the optics, 168 bands, k·p interpolation between the k-points, spin-polarised): 42 s on 16 vCPUs (AMD EPYC).", "r²SCAN+U+rVV10 single point with independent-particle optics (18 atoms, 96 k-points, 1 k-point for the optics, 47 empty bands, spin-polarised): 84 s on 16 vCPUs (Intel Xeon).", "Together these used 1.8 vCPU-hours."]}}